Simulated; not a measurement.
{"material": "amorphous SiO₂/largely crystalline HfO₂ with an oxide layer of 50% Al and 50% La", "family": "dipole layers between amorphous silica and largely crystalline hafnia", "design": {"dopant": "Al", "codopant": "La", "share": 50}, "added_cations_1e14_per_cm2": {"Al": 3.63, "La": 3.63}, "method": "Learned potentials made this structure. NEP89 quenched the two films, and PET-MAD relaxed them, and then, with every mass set to 25 u, melted the middle of the stack at 5000 K, held it at 3200 K for 4.5 ps, cooled it to 1400 K in 9 ps and then to 100 K, and relaxed it. r²SCAN at 500 eV (PAW, Γ point, dipole correction) then relaxed it for up to 12 steps, towards 0.12 eV/Å. Atoms tagged 0 stayed where the potentials put them, and those tagged 2 moved as one body. The undoped stacks' and crystalline oxides' values were calculated beforehand in the DFT code, with the same PAW files. A threshold shift is the vacuum step of a blank, which is the same stack with a layer of HfO₂, less this stack's.", "check_against_measurements": "This method missed its check: for six elements, differences between mean shifts were 0.32 V off, where 0.25 was allowed and predicting no change gives 0.44. That supports a large change's direction, and not its size. The other quantities are unchecked. Measured with Al alone, in other stacks: +40 mV for each 10¹⁴/cm² (Suarez-Segovia et al., IEEE Electron Device Letters), and +0.12 V for 0.56 nm of its oxide (Zheng et al., IEEE Transactions on Electron Devices, 2022).", "limits": "There is no silicon channel, gate metal or fixed charge, and the layer was put at the interface by hand. The potentials have no explicit long-range electrostatics. PET-MAD's energies favour large dipoles more than r²SCAN's do, so it probably exaggerates differences between layers. The slab's free faces can set its gap. The melt's height is fixed by an assumed volume for each oxide, which the added thickness mostly repeats.", "note": "This is one small glass. Its step scatters from glass to glass by 0.6 to 1.2 V, depending on the layer, so only the mean of many is a prediction. A state's shares are as the DFT code divides it among the atoms, and another division would give other shares.", "zero_of_the_shifts": "The blank only adds HfO₂ to HfO₂, which should shift nothing, yet its vacuum step lies 0.26 ± 0.05 V from that of the stack with no layer, for an unknown cause. So the zero of these shifts is unsure by about that much, and those from the blank were mostly more negative than the measured ones.", "threshold_shift_of_all_cells_V": {"mean": -0.405, "standard_error": 0.08, "cells": 128, "mean_from_the_stack_with_no_layer": -0.14}, "r2SCAN": {"vacuum_step_hafnia_less_silica_eV": -0.29, "slab_gap_eV": 4.298, "highest_filled_state_shares": {"O": 0.95, "Si": 0.0, "Hf": 0.05, "Al": 0.0, "La": 0.01}, "lowest_empty_state_shares": {"O": 0.26, "Si": 0.04, "Hf": 0.02, "Al": 0.01, "La": 0.67}, "threshold_shift_V": -1.105, "largest_force_left_eV_per_angstrom": 0.174, "dopants": {"Al": {"effective_coordination_number": 4.09, "oxygen_bond_angstrom": 1.781, "share_of_its_oxygens_on_Si": 0.33, "share_of_its_oxygens_on_Hf": 0.53}, "La": {"effective_coordination_number": 5.55, "oxygen_bond_angstrom": 2.457, "share_of_its_oxygens_on_Si": 0.41, "share_of_its_oxygens_on_Hf": 0.59}}, "Si_O_Si_bridges": 43, "oxygens_on_one_Si": 10, "O_O_bonds": 0}, "structure_from_the_learned_potentials": {"cell_angstrom": [10.5, 10.5, 29.0], "elements": "O O Si O Si O O O O O Si Si O O O O O O O Si O O Si O O O O O Si O O O O Si O Si O Si O O Si O O O Si O O O Si O Si Si Si Si Si O O O O O O O O O Si Si Si Si O Si O Si O O O Hf O O O O O O O Hf Hf O O O O O Hf Hf O O O O O O Hf Hf O O Hf O Hf O O Hf Hf O Hf Hf O O Hf O Hf O O Hf O O O O O O Hf O Hf O O Hf O O O Hf O Hf Hf O O Hf Hf O Al O O O La O Al Al O Al La La O O O La O O O O", "tags": "11101100100001111100010011001010101110101001101101000000001100000111111121221212111222211121221111211111122112211222122221212222112211121122211211111111111111111111", "positions_angstrom": [[4.247, 3.419, 11.265], [10.321, 4.728, 9.732], [1.306, 0.674, 9.41], [2.556, 7.418, 8.803], [2.876, 0.351, 11.851], [8.708, 10.217, 17.749], [2.048, 0.667, 7.976], [3.734, 3.728, 6.043], [1.311, 9.612, 9.906], [0.396, 8.59, 7.759], [4.088, 7.032, 8.453], [5.14, 9.681, 6.924], [4.251, 5.845, 7.365], [2.088, 9.765, 12.739], [4.18, 10.264, 11.053], [7.832, 4.017, 12.469], [0.273, 7.307, 10.045], [0.4, 6.005, 12.205], [7.866, 5.01, 7.654], [4.957, 4.532, 6.727], [5.914, 10.472, 8.125], [8.27, 10.461, 9.329], [1.022, 4.642, 8.616], [4.654, 8.32, 7.663], [3.391, 5.77, 11.63], [6.373, 9.04, 10.377], [7.579, 8.41, 7.954], [7.849, 2.363, 8.393], [8.661, 9.213, 16.42], [9.134, 9.117, 5.882], [3.631, 1.432, 12.861], [1.551, 3.405, 7.704], [7.041, 4.283, 10.008], [1.189, 8.236, 9.107], [8.511, 1.801, 13.549], [10.153, 6.0, 10.79], [6.269, 1.934, 11.994], [7.139, 3.821, 8.473], [1.837, 3.737, 12.276], [9.204, 5.132, 5.511], [2.845, 4.264, 11.167], [6.347, 9.361, 5.848], [3.873, 10.435, 6.251], [2.316, 4.627, 9.672], [5.373, 9.329, 11.654], [7.524, 7.031, 5.767], [6.104, 5.828, 11.943], [10.382, 1.403, 9.15], [2.306, 0.413, 6.393], [2.081, 1.272, 10.717], [7.704, 5.474, 6.105], [7.001, 9.549, 8.949], [0.225, 5.644, 5.898], [2.143, 3.384, 6.163], [7.676, 8.526, 6.329], [5.615, 3.677, 7.944], [6.231, 4.824, 5.698], [2.024, 1.841, 5.659], [4.98, 6.605, 9.708], [8.646, 2.022, 10.933], [0.423, 7.21, 5.442], [0.58, 5.734, 7.492], [1.295, 9.807, 5.727], [1.266, 4.502, 5.334], [0.193, 8.676, 6.167], [4.806, 6.489, 11.297], [7.415, 5.09, 11.34], [8.78, 1.476, 9.434], [8.56, 6.175, 11.031], [7.825, 2.391, 12.263], [4.5, 7.918, 11.963], [4.837, 2.497, 12.474], [9.182, 7.051, 21.832], [7.419, 0.54, 20.005], [7.433, 9.804, 23.605], [5.685, 8.515, 23.226], [2.174, 2.683, 14.982], [2.187, 4.532, 21.642], [8.203, 5.417, 15.68], [3.937, 2.121, 23.664], [7.505, 8.08, 16.489], [2.363, 0.338, 17.905], [4.424, 2.619, 16.523], [9.189, 3.273, 23.23], [0.434, 0.688, 22.131], [5.691, 4.523, 21.645], [0.438, 2.122, 23.659], [7.456, 8.468, 19.646], [0.38, 0.4, 20.015], [10.474, 4.564, 17.524], [9.183, 8.516, 23.224], [9.359, 9.563, 19.651], [3.93, 9.806, 23.6], [7.434, 7.364, 23.652], [8.127, 10.132, 15.211], [0.397, 4.473, 15.059], [5.622, 5.799, 17.875], [9.057, 6.446, 18.096], [7.434, 5.932, 22.125], [7.593, 1.645, 18.253], [9.008, 2.852, 18.938], [3.981, 0.551, 20.009], [5.623, 9.741, 19.535], [2.702, 5.605, 17.446], [2.264, 4.568, 19.187], [3.932, 7.366, 23.651], [3.934, 4.561, 23.597], [0.74, 2.976, 16.454], [2.036, 9.566, 19.518], [0.43, 9.807, 23.596], [3.933, 5.935, 22.125], [9.93, 6.085, 16.201], [1.967, 2.91, 18.05], [7.439, 2.119, 23.666], [3.935, 0.688, 22.138], [0.436, 4.562, 23.593], [3.887, 7.282, 18.181], [5.688, 9.774, 21.647], [2.185, 7.054, 21.828], [5.689, 3.27, 23.232], [2.187, 1.802, 21.843], [5.52, 8.448, 17.92], [5.684, 7.048, 21.835], [3.86, 5.828, 19.852], [2.182, 9.778, 21.642], [9.187, 4.527, 21.642], [2.188, 3.273, 23.228], [5.688, 1.798, 21.85], [5.547, 4.544, 19.537], [3.924, 3.306, 19.528], [9.185, 1.802, 21.846], [7.436, 0.685, 22.138], [0.575, 5.374, 19.989], [7.686, 2.167, 16.252], [7.397, 5.559, 19.902], [2.184, 8.518, 23.221], [3.874, 8.534, 19.793], [7.174, 7.108, 18.246], [0.434, 5.937, 22.12], [7.439, 4.56, 23.6], [9.179, 9.777, 21.645], [9.306, 4.755, 19.323], [3.821, 1.708, 18.227], [0.435, 7.366, 23.647], [8.731, 1.277, 15.148], [2.978, 5.354, 14.318], [5.948, 9.66, 13.094], [10.019, 8.399, 16.266], [6.343, 4.045, 15.895], [4.988, 3.03, 14.009], [3.802, 1.96, 14.987], [2.726, 6.276, 15.764], [0.359, 8.39, 19.614], [1.779, 4.117, 13.971], [1.718, 9.596, 16.014], [5.585, 9.313, 15.365], [3.943, 7.554, 15.931], [1.261, 7.108, 15.202], [3.771, 0.22, 15.356], [1.992, 7.383, 12.919], [10.335, 1.311, 15.896], [5.667, 0.615, 18.005], [2.214, 8.302, 17.843], [6.397, 3.26, 18.339]]}, "structure_after_r2SCAN": {"cell_angstrom": [10.5, 10.5, 29.0], "elements": "O O Si O Si O O O O O Si Si O O O O O O O Si O O Si O O O O O Si O O O O Si O Si O Si O O Si O O O Si O O O Si O Si Si Si Si Si O O O O O O O O O Si Si Si Si O Si O Si O O O Hf O O O O O O O Hf Hf O O O O O Hf Hf O O O O O O Hf Hf O O Hf O Hf O O Hf Hf O Hf Hf O O Hf O Hf O O Hf O O O O O O Hf O Hf O O Hf O O O Hf O Hf Hf O O Hf Hf O Al O O O La O Al Al O Al La La O O O La O O O O", "tags": "11101100100001111100010011001010101110101001101101000000001100000111111121221212111222211121221111211111122112211222122221212222112211121122211211111111111111111111", "positions_angstrom": [[4.334, 3.619, 11.087], [10.338, 4.718, 9.747], [1.287, 0.687, 9.391], [2.556, 7.418, 8.803], [2.922, 0.577, 11.786], [8.466, 10.847, 17.55], [2.048, 0.667, 7.976], [3.734, 3.728, 6.043], [1.297, 9.624, 9.905], [0.396, 8.59, 7.759], [4.088, 7.032, 8.453], [5.14, 9.681, 6.924], [4.251, 5.845, 7.365], [2.135, 10.073, 12.768], [4.124, 10.361, 10.928], [7.954, 4.228, 12.38], [0.403, 7.3, 10.169], [0.394, 5.882, 12.265], [7.866, 5.01, 7.654], [4.957, 4.532, 6.727], [5.914, 10.472, 8.125], [8.261, 10.464, 9.351], [1.022, 4.642, 8.616], [4.654, 8.32, 7.663], [3.372, 5.924, 11.561], [6.344, 9.062, 10.355], [7.579, 8.41, 7.954], [7.849, 2.363, 8.393], [8.42, 9.808, 16.244], [9.134, 9.117, 5.882], [3.719, 1.671, 12.686], [1.551, 3.405, 7.704], [7.047, 4.374, 9.98], [1.189, 8.236, 9.107], [8.757, 2.076, 13.41], [10.187, 5.972, 10.822], [6.344, 2.191, 12.055], [7.139, 3.821, 8.473], [1.913, 3.836, 12.168], [9.204, 5.132, 5.511], [2.898, 4.408, 11.081], [6.347, 9.361, 5.848], [3.873, 10.435, 6.251], [2.348, 4.748, 9.586], [5.318, 9.461, 11.576], [7.524, 7.031, 5.767], [6.132, 5.983, 11.908], [10.361, 1.379, 9.078], [2.306, 0.413, 6.393], [2.044, 1.378, 10.639], [7.704, 5.474, 6.105], [7.001, 9.549, 8.949], [0.225, 5.644, 5.898], [2.143, 3.384, 6.163], [7.676, 8.526, 6.329], [5.615, 3.677, 7.944], [6.231, 4.824, 5.698], [2.024, 1.841, 5.659], [5.013, 6.661, 9.692], [8.667, 2.126, 10.861], [0.423, 7.21, 5.442], [0.58, 5.734, 7.492], [1.295, 9.807, 5.727], [1.266, 4.502, 5.334], [0.193, 8.676, 6.167], [4.802, 6.615, 11.283], [7.435, 5.255, 11.264], [8.778, 1.478, 9.415], [8.602, 6.313, 10.925], [7.923, 2.605, 12.199], [4.471, 8.055, 11.915], [4.876, 2.773, 12.377], [8.94, 7.779, 21.611], [7.18, 1.25, 19.79], [7.19, 10.531, 23.385], [5.443, 9.242, 23.005], [1.95, 3.287, 14.804], [1.944, 5.259, 21.422], [7.991, 6.09, 15.303], [3.694, 2.849, 23.444], [7.262, 8.687, 16.328], [2.108, 1.046, 17.675], [4.205, 3.398, 16.37], [8.946, 4.0, 23.01], [0.192, 1.415, 21.911], [5.448, 5.25, 21.425], [0.196, 2.849, 23.438], [7.221, 9.173, 19.469], [0.142, 1.105, 19.787], [10.16, 5.161, 17.289], [8.941, 9.243, 23.004], [9.133, 10.261, 19.448], [3.687, 10.533, 23.379], [7.191, 8.091, 23.432], [7.844, 10.754, 15.078], [0.144, 5.026, 14.874], [5.376, 6.479, 17.669], [8.753, 7.042, 17.821], [7.192, 6.66, 21.905], [7.376, 2.327, 18.048], [8.783, 3.49, 18.791], [3.734, 1.259, 19.787], [5.385, 10.444, 19.32], [2.428, 6.273, 17.268], [2.04, 5.25, 19.04], [3.689, 8.093, 23.431], [3.692, 5.288, 23.377], [0.537, 3.583, 16.288], [1.795, 10.279, 19.281], [0.188, 10.534, 23.376], [3.69, 6.662, 21.905], [9.688, 6.682, 15.941], [1.745, 3.617, 17.89], [7.196, 2.847, 23.446], [3.693, 1.415, 21.917], [0.194, 5.29, 23.373], [3.624, 7.962, 17.97], [5.446, 10.501, 21.427], [1.943, 7.781, 21.607], [5.446, 3.997, 23.012], [1.945, 2.529, 21.623], [5.276, 9.123, 17.732], [5.442, 7.775, 21.615], [3.624, 6.531, 19.645], [1.94, 10.505, 21.421], [8.944, 5.254, 21.422], [1.945, 4.001, 23.007], [5.445, 2.526, 21.63], [5.317, 5.233, 19.318], [3.724, 3.994, 19.326], [8.943, 2.529, 21.626], [7.194, 1.412, 21.918], [0.318, 6.062, 19.753], [7.564, 2.845, 16.031], [7.153, 6.268, 19.708], [1.941, 9.245, 23.001], [3.621, 9.237, 19.573], [6.926, 7.783, 18.111], [0.191, 6.664, 21.9], [7.197, 5.287, 23.38], [8.936, 10.504, 21.425], [9.062, 5.409, 19.099], [3.569, 2.395, 18.025], [0.192, 8.094, 23.427], [8.616, 1.822, 15.069], [2.682, 5.893, 14.119], [5.871, 9.918, 12.972], [9.785, 9.017, 16.036], [6.172, 4.722, 15.708], [4.863, 3.488, 13.837], [3.599, 2.648, 14.89], [2.47, 6.853, 15.567], [0.124, 9.086, 19.379], [1.43, 4.674, 13.654], [1.494, 10.25, 15.736], [5.354, 9.909, 15.236], [3.699, 8.13, 15.712], [1.035, 7.697, 14.925], [3.608, 0.923, 15.282], [1.874, 7.73, 12.7], [10.197, 1.84, 15.842], [5.444, 1.327, 17.804], [1.983, 9.009, 17.598], [6.246, 3.983, 18.126]]}, "run_times": ["melt and quench of 2 cells with the learned potential PET-MAD, 64 runs (164 atoms): 2,289 to 4,539 s each on 4 vCPUs (AMD EPYC, Intel Xeon).", "r²SCAN relaxation, 128 runs (164 atoms): 127 to 995 s each on 16 vCPUs (AMD EPYC, Intel Xeon).", "HSE06 single point, 4 runs (164 atoms): 463 to 758 s each on 16 vCPUs (AMD EPYC)."]}